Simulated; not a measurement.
{"formula": "Sc3PtSi3", "space_group": "Pnma", "property": "dilute substitutional solute", "of": {"solute": "Ga"}, "method": {"name": "r²SCAN supercell, relaxed in a fixed cell and corrected for its strain", "program": "dft", "known_error": "In pure non-magnetic metals, plain r²SCAN missed 22 measured heats of solution by 0.13 eV on average and up to 0.5, 32 changes of volume by 0.6 Å³ and up to 3.8, with transition metals' the worst, and 18 bindings with a vacancy by 0.07 eV and up to 0.2, and all three heats at saturation were 0.3 to 0.7 eV too high; no compound was checked."}, "notes": ["One atom of Ga took the place of one of Si or Pt or Sc in a supercell of 84 atoms that repeats every 10.2 Å, and the atoms were relaxed in the fixed cell. Each of seven unlike sites was calculated.", "An element's sites are numbered in the order in which the structure lists them.", "The values leave out spin–orbit coupling."], "caution": "The crystal's structure or ground state is in some doubt; see the notes after the results.", "structure": {"cell": {"a": 11.692, "b": 4.034, "c": 10.21}, "sites": [["Sc", "4c", 0.0213, 0.25, 0.1238], ["Sc", "4c", 0.0992, 0.25, 0.4198], ["Sc", "4c", 0.3009, 0.25, 0.1581], ["Pt", "4c", 0.1787, 0.25, 0.8864], ["Si", "4c", 0.0428, 0.25, 0.6892], ["Si", "4c", 0.3246, 0.25, 0.5162], ["Si", "4c", 0.3441, 0.25, 0.7468]], "relaxed_in": "r²SCAN", "starting_structure": "a calculated one from the Materials Project"}, "values": {"replaces": "Si", "site": ["Si", "4c", 0.0428, 0.25, 0.6892], "heat_of_solution_from_its_element_eV": -0.86, "chemical_potential_of_the_replaced_atom_for_that_heat_from_its_element_eV": -1.2, "heat_of_solution_at_saturation_eV": -0.02, "change_of_volume_Å3_per_solute_atom": 3.1}, "ground_state": {"method": "r²SCAN", "program": "dft", "energy_above_hull_meV_per_atom": 0, "magnetic_order": "none"}, "notes_on_the_results": {"notes": ["Its heat of solution on Si1 is −0.86 eV, counted from α-Ga (space group Cmce), so dissolving it gives off heat. That is for the growth of the host that favours the solute most, with a chemical potential, counted from the element at 0 K, of −1.20 eV for Si, in equilibrium with solid ScPt from OQMD and solid Sc₅Si₃ from the Materials Project. The heat would be −0.78 eV on Si3, −0.63 eV on Si2, 0.26 eV on Pt, 0.85 eV on Sc2, 1.29 eV on Sc1 and 1.33 eV on Sc3, in the growth that favours each. So those differences needn't be site preferences. The Ga prefers the site of Si1 to that of Pt by 1.23 eV where the host is grown poorest in Si, the site of Pt to that of Si1 by 0.08 eV where it is poorest in Pt, and the site of Pt to that of Si1 by 0.05 eV where it is poorest in Sc. At saturation the heat on Si1 is −0.02 eV, with chemical potentials, counted from the elements at 0 K, of −0.76 eV for Ga and −1.12 eV for Si, in equilibrium with solid Sc₂PtGa (structure by analogy), solid Sc₃PtGa₅ (structure by analogy) and solid Sc₂GaSi from OQMD. That heat depends on how stable solid Sc₂PtGa, solid Sc₃PtGa₅ and solid Sc₂GaSi really are, for which only a predicted structure was used. With little or no cost even then, it may dissolve far beyond the dilute limit, or form a compound that isn't listed.", "With the Ga on Si1, relaxing moves the nearest atoms: 1 Si by 0.02 Å outwards; 1 Pt by 0.07 Å outwards; 7 Sc by 0.02 Å outwards on average. The Ga ends 0.03 Å off the site, and as nearest neighbours has 1 Si at 2.45 Å, 1 Pt at 2.65 Å and 7 Sc at 2.74 to 2.90 Å. By the cell's stress and the host's bulk modulus, each atom of Ga would swell the crystal by 3.1 Å³, or 18% of a mean atom's volume. The Ga itself has next to no moment. The cell has a net moment of 0.53 μB. The heat is that of this magnetic state, though a real metal may screen such moments, and the functional may overstate them.", "On Si3 the Ga would change the volume by +3.3 Å³, and has 2 Si at 2.41 to 2.44 Å, 1 Pt at 2.49 Å and 6 Sc at 2.77 to 2.88 Å. On Si2 it would change the volume by +3.1 Å³, and has 1 Si at 2.41 Å, 2 Pt at 2.49 Å and 4 Sc at 2.74 to 2.88 Å. On Pt it would change the volume by +2.3 Å³, and has 4 Si at 2.45 to 2.72 Å. On Sc2 it would change the volume by −1.3 Å³, ends 0.93 Å off the site, and has 3 Si at 2.56 to 2.60 Å and 3 Sc at 2.84 to 2.89 Å.", "No site between the atoms was calculated. Each cell was relaxed again after the Ga had been pushed 0.3 Å off its place, so that no symmetry could hold it. That gained no more than 0.02 eV. A lower form may still have been missed. Zero-point motion and the entropy of vibrations are left out.", "The remaining notes are on the crystal's structure and ground state.", "Learned potentials relaxed some other structures of this formula and put them higher, and DFT didn't calculate them, so one may still be lower."]}, "run_times": {"this_property": ["Choice of a supercell: 3 s on 16 vCPUs (AMD EPYC).", "r²SCAN single point (28 atoms, 360 k-points): 95 s on 4 vCPUs (Intel Xeon 6975P-C).", "r²SCAN single point, 16 runs: from 24 s (28 atoms, 360 k-points) to 37 min (84 atoms, 120 k-points, spin-polarised) on 16 vCPUs, summing to 2.6 h.", "r²SCAN relaxation in a fixed cell, 23 runs (84 atoms, 3×3×3 k-mesh): from 57 s (4 steps) to 12 min (spin-polarised, 3 steps) on 16 vCPUs, summing to 85 min.", "Together these used 65 vCPU-hours.", "Its runs, timed or not, include those on the perfect crystal, but not any shared ones behind its elements' energies and its competing phases."]}}